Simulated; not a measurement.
{"formula": "Tl3As2Br9", "space_group": "Cm", "property": "electric field gradients and quadrupole couplings", "method": {"name": "r²SCAN+rVV10", "program": "dft", "known_error": "In our tests on 74 crystals, 83 quadrupole couplings of various elements lay typically 10% from the measured ones, and within 25% four times in five, though small ones can be far off."}, "notes": ["The gradients are for atoms at rest. Vzz is the tensor's principal value of largest size. A coupling is the size of eQVzz/h, for the isotope's tabulated quadrupole moment Q (Stone, IAEA, INDC(NDS)-0833, 2021). A site's number counts its element's sites in the structure's order.", "Spin–orbit coupling is left out, which can move the gradients at and beside Tl. In our tests it moved some heavy elements' by next to nothing, and Bi's in Bi₂Se₃ by over half.", "We haven't compared a gradient at Tl1, Tl2 and Tl3 with measurement, so the known error doesn't cover it.", "The remaining notes are on the crystal's structure and ground state.", "Without spin–orbit coupling, the gap in r²SCAN+rVV10 of a halide of Tl or Pb is typically about 10% too narrow."], "caution": "The crystal's structure or ground state is in some doubt; see the notes after the results.", "values": {"sites": {"Tl1": {"Vzz_1e21_V_per_m2": 1.53, "asymmetry": 0.36}, "Tl2": {"Vzz_1e21_V_per_m2": 3.35, "asymmetry": 0.65}, "Tl3": {"Vzz_1e21_V_per_m2": -7.08, "asymmetry": 0.14}, "As1": {"Vzz_1e21_V_per_m2": -2.98, "asymmetry": 0.17, "isotope": "75As", "quadrupole_coupling_size_MHz": 22.4, "highest_NQR_line_MHz": 11.3}, "As2": {"Vzz_1e21_V_per_m2": -3.21, "asymmetry": 0.09, "isotope": "75As", "quadrupole_coupling_size_MHz": 24.1, "highest_NQR_line_MHz": 12.1}, "Br1": {"Vzz_1e21_V_per_m2": 35.9, "asymmetry": 0.03, "Vzz_axis": "towards a neighbouring As", "isotope": "79Br", "quadrupole_coupling_size_MHz": 268, "highest_NQR_line_MHz": 134}, "Br2": {"Vzz_1e21_V_per_m2": 28.1, "asymmetry": 0.08, "Vzz_axis": "towards a neighbouring As", "isotope": "79Br", "quadrupole_coupling_size_MHz": 210, "highest_NQR_line_MHz": 105}, "Br3": {"Vzz_1e21_V_per_m2": 40.1, "asymmetry": 0.04, "Vzz_axis": "towards a neighbouring As", "isotope": "79Br", "quadrupole_coupling_size_MHz": 299, "highest_NQR_line_MHz": 150}, "Br4": {"Vzz_1e21_V_per_m2": 39.4, "asymmetry": 0.08, "Vzz_axis": "towards a neighbouring As", "isotope": "79Br", "quadrupole_coupling_size_MHz": 294, "highest_NQR_line_MHz": 147}, "Br5": {"Vzz_1e21_V_per_m2": 25.3, "asymmetry": 0.12, "Vzz_axis": "towards a neighbouring As", "isotope": "79Br", "quadrupole_coupling_size_MHz": 189, "highest_NQR_line_MHz": 94.8}, "Br6": {"Vzz_1e21_V_per_m2": 40.3, "asymmetry": 0.06, "Vzz_axis": "towards a neighbouring As", "isotope": "79Br", "quadrupole_coupling_size_MHz": 301, "highest_NQR_line_MHz": 150}}}, "structure": {"cell": {"a": 12.826, "b": 7.352, "c": 9.228, "beta": 90.37}, "sites": [["Tl", "2a", 0, 0, 0], ["Tl", "2a", 0.3242, 0, 0.6803], ["Tl", "2a", 0.6759, 0, 0.2916], ["As", "2a", 0.3336, 0, 0.1863], ["As", "2a", 0.6571, 0, 0.7974], ["Br", "2a", 0.164, 0, 0.322], ["Br", "2a", 0.5091, 0, 0.0168], ["Br", "2a", 0.8075, 0, 0.6317], ["Br", "4b", 0.0636, 0.2492, 0.6711], ["Br", "4b", 0.2604, 0.2509, 0.9792], ["Br", "4b", 0.4115, 0.2484, 0.3318]], "relaxed_in": "r²SCAN+rVV10", "starting_structure": "a guess, made by putting other elements into another crystal's structure, and relaxing or resizing it with learned potentials"}, "ground_state": {"method": "r²SCAN+rVV10", "program": "dft", "energy_above_hull_meV_per_atom": 0, "magnetic_order": "none"}, "notes_on_the_results": {"notes": ["By Löwdin's projections, Br3's p orbital along the axis of Vzz holds 1.49 electrons, and the two across it 1.88 each on average; Br4's p orbital along the axis of Vzz holds 1.50 electrons, and the two across it 1.88 each on average; Br6's p orbital along the axis of Vzz holds 1.49 electrons, and the two across it 1.88 each on average. These counts move charge from anions to cations, so they compare only between sites with like neighbours, and to about 0.03 electron. In our tests such counts followed large changes of a gradient, but not always those of about 10%.", "The remaining notes are on the crystal's structure and ground state.", "The crystal's relaxation moved far from the starting structure.", "The crystal's strongest bonds, judged by their lengths, formed layers before its relaxation, and now form a three-dimensional network."]}, "run_times": {"this_property": ["r²SCAN+rVV10 single point with electric field gradients (14 atoms, 90 k-points): 25 s on 16 vCPUs (Intel Xeon).", "r²SCAN+rVV10 single point (14 atoms, 90 k-points): 29 s on 16 vCPUs (Intel Xeon).", "Together these used 14 vCPU-minutes."]}}